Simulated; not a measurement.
{"formula": "Rb2As2P", "space_group": "Fmmm", "property": "effective masses", "method": {"name": "r²SCAN+rVV10 without spin–orbit coupling or phonons, as the bare bands' conductivity masses, averaged over each edge's carriers at 300 K", "program": "The DFT code and BoltzTraP2 26.3.1", "known_error": "In our tests against HSE06 with spin–orbit coupling, r²SCAN's mean masses were 8% off for the electrons of 12 semiconductors and 13% off for the holes of nine, which were mostly too light."}, "notes": ["A carrier's mass is the harmonic mean over directions.", "The distance to the next band is the least at one k-point, among the states within 0.1 eV of the edge.", "Coordinates of k are in the reciprocal axes of the conventional cell."], "caution": "The crystal's structure or ground state is in some doubt; see the notes after the results.", "values": {"electron_mass_mₑ": 0.65, "electron_masses_by_direction_mₑ": {"along c": 0.32, "along b": 1.1, "along a": 1.8}, "electron_density_of_states_mass_mₑ": 1.1, "effective_density_of_conduction_states_at_300_K_per_cm3": 2.9e+19, "conduction_bottom_at": "zone-boundary point k = (0, 1, 0)", "distance_to_the_next_conduction_band_eV": 0.27, "hole_mass_mₑ": 0.68, "hole_masses_by_direction_mₑ": {"along b": 0.41, "along a": 0.8, "along c": 1.4}, "hole_density_of_states_mass_mₑ": 0.71, "effective_density_of_valence_states_at_300_K_per_cm3": 1.5e+19, "valence_top_at": "zone-boundary point k = (0, 1, 0)", "distance_to_the_next_valence_band_eV": 0.6}, "structure": {"cell": {"a": 8.911, "b": 9.972, "c": 15.076}, "sites": [["Rb", "8f", 0.25, 0.25, 0.25], ["Rb", "8h", 0, 0.2339, 0], ["As", "16n", 0.2222, 0, 0.4206], ["P", "8i", 0, 0, 0.346]], "relaxed_in": "r²SCAN+rVV10", "starting_structure": "a calculated one from the Open Quantum Materials Database"}, "ground_state": {"method": "r²SCAN+rVV10", "program": "dft", "energy_above_hull_meV_per_atom": 19, "magnetic_order": "none"}, "notes_on_the_results": {"notes": ["The remaining notes are on the crystal's structure and ground state.", "At its size, the gap in r²SCAN+rVV10 is typically 20 to 40% too narrow, by our tests, and can be under half the real one."]}, "run_times": {"this_property": ["r²SCAN+rVV10 single point with band energies, 6 runs (10 atoms, 75 k-points): from 4 s (bands at 33 k-points) to 45 s (bands at 320 k-points) on 16 vCPUs, summing to 82 s.", "r²SCAN+rVV10 single point with band energies (10 atoms, 75 k-points, bands at 1 k-point): 9 s on 4 vCPUs (Intel Xeon).", "BoltzTraP2, band interpolation and Boltzmann transport (10 atoms, 4 bands, 663 irreducible k-points): 12 s on 4 vCPUs (Intel Xeon).", "Together these used 23 vCPU-minutes."]}}